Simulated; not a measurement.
{"formula": "CdGeAs2", "space_group": "I-42d", "property": "core-level binding energy in X-ray photoemission", "of": {"line": "Ge 3d5/2"}, "method": {"name": "HSE06 without the valence electrons' spin–orbit coupling, with a core electron taken out of one atom in a supercell of 64 atoms, and the valence electrons relaxed (ΔSCF)", "program": "dft", "known_error": "In our tests without moments, this calculation in HSE06 put 15 measured lines of elements past Ti too low by 0.4 to 2.8 eV, so only differences between one element's crystals should be set against measurements."}, "notes": ["The hole leaves the supercell charged. The DFT code adds 0.12 eV for its periodic images, with the electrons' permittivity of 14.2 to 16.0 that it gives in r²SCAN.", "Counted from the valence band's top, an energy tells as much of that top as of the atom's charge, and a spectrum that is counted from the Fermi level would lie higher.", "The energies are the calculation's own, with no measured line to set their scale. In the supercell, the DFT code's search for a lower state of the electrons was off. Satellites, vibrations and surfaces are left out."], "caution": "The crystal's structure or ground state is in some doubt; see the notes after the results.", "values": {"binding_energy_from_the_valence_band_top_eV": 29.39, "counted_from": "the valence band's top"}, "structure": {"cell": {"a": 5.957, "c": 11.236}, "sites": [["Cd", "4a", 0, 0, 0], ["Ge", "4b", 0, 0, 0.5], ["As", "8d", 0.2784, 0.25, 0.125]], "relaxed_in": "r²SCAN+rVV10", "starting_structure": "a calculated one from the Materials Project"}, "ground_state": {"method": "r²SCAN+rVV10", "program": "dft", "energy_above_hull_meV_per_atom": 0, "magnetic_order": "none"}, "notes_on_the_results": {"notes": ["The same calculation in plain r²SCAN gives 30.37 eV. Part of that difference is the core's own, and alike in all of the element's crystals.", "The remaining notes are on the crystal's structure and ground state.", "In r²SCAN+rVV10, a gap as narrow as this crystal's is often half the real one, or less."]}, "run_times": {"this_property": ["HSE06 single point (8 atoms, 72 k-points): 29 s on 16 vCPUs (AMD EPYC).", "r²SCAN DFPT permittivity and Born charges with their ground state (8 atoms, 200 k-points, further k-points of its own for the field's response): 81 s on 16 vCPUs (AMD EPYC).", "pydefect, image-charge correction: 2 s on 4 vCPUs (AMD EPYC).", "HSE06 ΔSCF core-level binding energy from a ground state and a spin-polarised core-hole run (64 atoms, 9 k-points): 79 min on 32 vCPUs (Intel Xeon).", "r²SCAN+rVV10 single point (8 atoms, 72 k-points): 10 s on 4 vCPUs (AMD EPYC).", "r²SCAN single point (8 atoms, 72 k-points): 9 s on 4 vCPUs (AMD EPYC).", "r²SCAN ΔSCF core-level binding energy from a ground state and a spin-polarised core-hole run (64 atoms, 9 k-points): 3.0 min on 16 vCPUs (AMD EPYC).", "Together these used 43 vCPU-hours."]}}